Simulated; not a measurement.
{"formula": "MgZnTe2", "space_group": "Pna2_1", "property": "spin–orbit splittings at the band edges", "method": {"name": "r²SCAN with spin–orbit coupling", "program": "dft", "known_error": "In our tests on 11 semiconductors with no atom heavier than tellurium, r²SCAN's split-off energies were typically 5% under the measured ones (in Carrier and Wei, arXiv:cond-mat/0403409), while its gaps are usually too narrow, and its spin splittings have had only one test against measurement (Sakano et al., arXiv:1205.3005)."}, "notes": ["The bands, and so the gap, were made self-consistent with spin–orbit coupling, with no atom moved.", "The remaining notes are on the crystal's structure and ground state.", "The gap in r²SCAN+rVV10 is typically 20 to 30% too narrow, by our tests.", "With spin–orbit coupling a gap in r²SCAN+rVV10 is usually too narrow, so it needn't be nearer the real one than the gap without."], "structure": {"cell": {"a": 7.643, "b": 8.867, "c": 7.255}, "sites": [["Mg", "4a", 0.0863, 0.1233, 0], ["Zn", "4a", 0.0795, 0.6258, 0.0014], ["Te", "4a", 0.0734, 0.6169, 0.3659], ["Te", "4a", 0.0925, 0.1337, 0.3842]], "relaxed_in": "r²SCAN+rVV10", "starting_structure": "a calculated one from the Alexandria database"}, "values": {"r²SCAN_gap_without_the_coupling_eV": 2.54, "r²SCAN_gap_with_the_coupling_eV": 2.28, "valence_top_at": "Γ", "conduction_bottom_at": "Γ", "valence_spin_splitting_meV": 0, "valence_spin_splitting_coefficient_α_eV_Å": "under 0.05", "conduction_spin_splitting_meV": 0, "conduction_spin_splitting_coefficient_α_eV_Å": "under 0.05"}, "ground_state": {"method": "r²SCAN+rVV10", "program": "dft", "energy_above_hull_meV_per_atom": 17, "magnetic_order": "none"}, "notes_on_the_results": {"notes": ["Without the coupling, the valence edge at Γ has three levels within 76 meV. With it, the second pair of levels there lies 48 meV lower than the first, and the third 757 meV lower. The closest fit to one threefold level has a split-off energy of 731 meV. That doesn't count as a value, since without the coupling another level lies 687 meV lower, and the coupling here may be strong enough to mingle the two.", "Without the coupling, the conduction edge isn't a threefold level that lies clear of the other bands, so it gets no split-off energy.", "Spins at the valence edge: the band's two branches lie within 1 meV of each other. Near Γ they have no splitting that is linear in k, or one with a coefficient under 0.05 eV Å. The fit gives about 0.032, which is too small to be resolved here.", "Spins at the conduction edge: the band's two branches lie within 1 meV of each other. Near Γ they have no splitting that is linear in k, or one with a coefficient under 0.05 eV Å. The fit gives about 0.037, which is too small to be resolved here."]}, "run_times": {"this_property": ["r²SCAN single point, 2 runs (16 atoms): 20 s (24 k-points) and 41 s (96 k-points) on 4 vCPUs (AMD EPYC).", "r²SCAN single point with band energies (16 atoms, 24 k-points, bands at 57 k-points): 18 s on 16 vCPUs (AMD EPYC).", "r²SCAN single point with band energies (16 atoms, 24 k-points, bands at 4 k-points): 21 s on 4 vCPUs (AMD EPYC).", "r²SCAN+SOC single point with band energies (16 atoms, 24 k-points, with a search for the band edges over many further k-points): 2.1 min on 16 vCPUs (AMD EPYC).", "Together these used 44 vCPU-minutes."]}}